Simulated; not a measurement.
{"formula": "Cs3BaGe2Br9", "space_group": "P-3m1", "property": "refractive index and optical absorption", "method": {"name": "r²SCAN+rVV10 by independent particles, moved to HSE06's gap, without excitons, local fields, phonons or spin–orbit coupling", "program": "dft", "known_error": "In our tests on 54 crystals with direct gaps over 1.2 eV, it missed the refractive index measured below the gap by 3% on average, while Abbe numbers were about a quarter too high, and absorption near the edge was often only half the measured."}, "notes": ["The onsets share the error of HSE06's gap. In our tests on 31 oxides and halides of Zn, Cd, Ga, In, Ge, Sn or Sb, HSE06's gap was nearly always narrower than the measured one, by 0.55 eV on average.", "The remaining notes are on the crystal's structure and ground state.", "The gap of a halide in r²SCAN+rVV10 is typically 25 to 35% too narrow, by our tests."], "caution": "Some of these results are doubtful; see the notes after them.", "values": {"refractive_index_at_long_wavelengths": 2.03, "electronic_permittivity": 4.12, "refractive_index_at_589_nm": 2.17, "refractive_index_at_589_nm_by_polarisation": {"across c": 2.18, "along c": 2.16}, "birefringence_at_long_wavelengths": 0.005, "birefringence_at_589_nm": 0.015, "abbe_number": 8.0, "onset_of_direct_absorption_at_1_per_μm_eV": 2.92, "onset_above_band_gap_eV": 0.06, "onset_of_direct_absorption_at_10_per_μm_eV": 3.21, "direct_absorption_at_589_nm_per_μm": 0, "efficiency_of_an_ideal_solar_cell_0.5_μm_thick_by_direct_absorption_percent": 5.6}, "structure": {"cell": {"a": 8.02, "c": 10.193}, "sites": [["Cs", "1a", 0, 0, 0], ["Cs", "2d", "1/3", "2/3", 0.2978], ["Ba", "1b", 0, 0, 0.5], ["Ge", "2d", "1/3", "2/3", 0.847], ["Br", "3e", 0.5, 0, 0], ["Br", "6i", 0.1748, 0.8252, 0.689]], "relaxed_in": "r²SCAN+rVV10", "starting_structure": "a calculated one from the Alexandria database"}, "ground_state": {"method": "r²SCAN+rVV10", "program": "dft", "energy_above_hull_meV_per_atom": 64, "magnetic_order": "none"}, "notes_on_the_results": {"notes": ["Every transition is moved up by 0.42 eV, which makes the least direct gap 2.86 eV, as in HSE06. That is also its band gap.", "The transition across r²SCAN+rVV10's least direct gap, at Γ, is allowed: its Kane energy 2|p|²/m is 2.13 eV, as a mean over polarisations (0.00 across c and 6.4 along c). Another strong transition lies only 0.07 eV higher, and isn't counted.", "The polarisations' onsets lie close together: their spread, from where one reaches 1 per μm to where all do, is 0.05 eV.", "Up to 10 eV, the mean ε₂, smoothed by 0.1 eV, has 5 peaks, of which the lowest in energy and the most prominent are 4.4 at 3.7 eV, 3.7 at 4.7 eV, 4.0 at 5.6 eV and 3.6 at 8.0 eV.", "Sunlight (AM1.5G) offers 2.6 mA/cm² above the band gap of 2.86 eV, of which a film 500 nm thick on a mirror, with no reflection at its front, absorbs 2.4. With only the radiative loss of a perfect absorber with that gap, a film's efficiency would be 5.6%.", "Spin–orbit coupling, which is left out, narrows the band gap by 0.09 eV, and may move the onsets by as much."]}, "run_times": {"this_property": ["HSE06 single point with band energies (15 atoms, 18 k-points, bands at 2 k-points): 24 s on 16 vCPUs (Intel Xeon).", "r²SCAN+rVV10 single point with independent-particle optics (15 atoms, 36 k-points, 165 bands, k·p interpolation between the k-points): 58 s on 4 vCPUs (Intel Xeon).", "r²SCAN+rVV10 single point with independent-particle optics (15 atoms, 36 k-points, 1 k-point for the optics, 37 empty bands): 45 s on 4 vCPUs (Intel Xeon).", "Together these used 13 vCPU-minutes."]}}